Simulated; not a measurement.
{"formula": "GdZnTl", "space_group": "P6_3/mmc", "property": "surface energy and work function", "of": {"face": "(1 0 -1 1)", "terminations": ["half a plane of Zn, with Gd at 0.30 Å beneath it as cut", "half a plane of Zn, with Tl at 1.18 Å beneath it as cut"]}, "method": {"name": "r²SCAN on a slab", "program": "dft", "known_error": "In our r²SCAN tests on four faces of Fe and Ni, work functions were 0.25 to 1.0 eV too low, and Fe's mean surface energy matched measurement; other magnets' are untested."}, "notes": ["The slab was started in the crystal's magnetic order, and no other was tried at the face.", "The surface stress is rough: in our test on one face of a metal, it went from 0.8 to 1.9 N/m with the mesh and the thickness.", "The moments are sizes, for each element's outermost atoms, however deep those lie. Each is within a sphere whose radius is about 0.4 of its atom's shortest bond, so a change in that bond at the face changes the value by that alone.", "The cut leaves half of one plane on each side, and a face that ends in a whole plane can have very different values.", "The cut breaks 15.3 Gd–Zn (3.27 Å), 12.8 Gd–Tl (3.27 Å), 6.4 Zn–Tl (2.72 Å) and 2.6 Gd–Gd (3.64 Å) bonds per nm², for the two new faces together.", "The slab's two sides differ, so its energy and stress are their means, and any pair of numbers is in the order of the terminations.", "The slab is bare and stoichiometric. A learned potential (PET-OMat, with Tb for Gd) chose its cut and starting positions, from which r²SCAN relaxed it, with its middle held. A reconstruction may have been missed, and no other thickness was tried.", "The values leave out spin–orbit coupling.", "The remaining notes are on the crystal's structure and ground state.", "A real form can lie above another if it is made at high pressure or temperature. DFT can also misrank two forms, as r²SCAN puts rutile above anatase, and hcp Co above bcc.", "r²SCAN can choose the wrong magnetic order in a metal."], "caution": "Some of these results are doubtful; see the notes after them.", "structure": {"cell": {"a": 4.704, "c": 7.272}, "sites": [["Gd", "2a", 0, 0, 0], ["Zn", "2c", "1/3", "2/3", 0.25], ["Tl", "2d", "1/3", "2/3", 0.75]], "relaxed_in": "r²SCAN", "starting_structure": "a calculated one from the Materials Project", "slab": {"atoms": 36, "thickness_A": 10.7, "surface_cell": {"a": 8.66, "b": 9.41, "gamma": 105.8}}}, "values": {"mean_surface_energy_J_per_m2": 1.09, "work_function_eV": [3.31, 3.92], "mean_tensile_surface_stress_averaged_over_directions_N_per_m": 0.9, "outer_atoms_move_out_from_slab_middle_A": [{"Zn": -0.22}, {"Zn": -0.49}], "moment_within_spheres_of_topmost_atoms_μB": [{"Gd": 7.26}, {"Gd": 7.22}], "their_moment_within_spheres_in_the_crystal_μB": [{"Gd": 7.27}, {"Gd": 7.27}]}, "ground_state": {"method": "r²SCAN", "program": "dft", "energy_above_hull_meV_per_atom": 40, "magnetic_order": "ferromagnetic", "kind_of_order_is_decided_in_this_method": false}, "notes_on_the_results": {"notes": ["Relaxed in a learned potential, the crystal itself gains a little by distorting, which may have lowered this surface energy by up to 0.09 J/m².", "Another cut of this face gives 1.1 J/m², as the mean of its two sides.", "Another cut of this face gives 1.11 J/m².", "The remaining notes are on the crystal's structure and ground state.", "The crystal lies 40 meV per atom above another structure of this formula, one from OQMD in space group P6_3mc.", "The magnetic order is undecided, since the lowest states are too close to rank with confidence."]}, "run_times": {"this_property": ["The learned potential PET-OMat, first guess at the structure, which DFT may not use (6 atoms): 12 s on 4 vCPUs (AMD EPYC).", "The learned potential PET-OMat, screening and relaxations of candidate slabs, 3 runs (at most 96 atoms): from 53 s (1 face) to 3.8 min (13 faces) on 16 vCPUs (AMD EPYC), summing to 5.6 min.", "r²SCAN relaxation in a fixed cell, 5 runs (spin-polarised, cell with vacuum): from 41 s (18 atoms, 40 k-points, 4 steps) to 6.5 min (36 atoms, 20 k-points, 7 steps) on 16 vCPUs (AMD EPYC), summing to 14 min.", "r²SCAN single point, 7 runs (spin-polarised): from 47 s (18 atoms, 96 k-points, cell with vacuum) to 7.5 min (36 atoms, 42 k-points, cell with vacuum) on 16 vCPUs (AMD EPYC), summing to 20 min.", "r²SCAN single point, 2 runs (6 atoms, spin-polarised): 1.7 min (1,440 k-points) and 1.9 min (1,536 k-points) on 4 vCPUs (AMD EPYC).", "Together these used 11 vCPU-hours.", "These runs were for 5 cuts of its faces together."]}}